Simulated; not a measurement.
{"series": "Guests making the same hops into vacancies of amorphous Ni₆₀Nb₄₀, in which only the guest changes", "guest": "Ga", "host": "amorphous Ni₆₀Nb₄₀", "what": "One Ga atom on a site of Nb or Ni, hopping into a vacancy of that site's element beside it. A real glass needn't diffuse by vacancies, which can close up, above all when it's warm.", "method": "Plane-wave PAW DFT in our DFT code, in neutral cells at the host's own lattice, with a Gaussian smearing of 0.1 eV and no vibrational terms. r²SCAN relaxed the atoms to about 0.025 eV/Å, and ran climbing-image elastic bands to 0.06, at the one k-point (¼, ¼, ¼) and without the program's default test that a top has only one unstable direction. Its energies are single points with a search for lower electronic states, on a shifted 2×2×2 mesh, with a smooth cutoff centred on 510 eV, and are extrapolated to no smearing. PBEsol and RPBE have the same structures, scaled to the host's volume in that functional, with no relaxation or search of their own, so a very low barrier can come out negative. They start from r²SCAN's state, or for a foreign guest from V to Ni afresh, with a moment on it.", "search": "The learned potential PET-MAD-S 1.6 tried 96 random vacancies, each with up to three of its nearest like atoms. 64 stayed open at both ends of a hop with a barrier, and each took its easiest such hop. r²SCAN ran 12 of them for the host's own atom, and these are among those that it confirmed. So they aren't a fair sample of all its sites, and probably favour that atom over a guest. A guest starts from that atom's band. The potential also relaxed three bowed paths for it, and r²SCAN ran the lowest that went another way, if that was about as low. Other neighbours' hops, and the vacancy's way back round the guest, weren't tried.", "definitions": "The substitution energy is that of exchanging a host atom for the guest, with both elements as reservoirs. It and the binding count from any lower state to which the host relaxed once its atom was put back (host_settled_by_eV). A vacancy's formation energy is against its own element too. The binding is positive where the guest makes the vacancy cheaper to form. The barrier is the path's top over its start. The activation over the host's own atom is the guest's barrier, less that atom's on the same hop and less the binding. An element's reference is its crystal, relaxed in each functional: orthorhombic (α) Ga; body-centred cubic Nb; face-centred cubic Ni (μB an atom: 0.7 in r²SCAN, 0.6 in PBEsol, 0.7 in RPBE). A rate is (kT/h) exp(−barrier/kT), with that prefactor assumed, for a guest that is already at the start. It ignores the hop back, and so is no rate of diffusion. Neighbours lie within 0.45 Å of the sum of the two covalent radii. Charges and volumes are Bader's, and are null where the program warned of unstable basins at or beside the guest, and for Be, whose charges proved erratic. Moments are Hirshfeld's, and in a host that is otherwise no magnet a small one on the cell alone may be an artefact. atoms_near lists those within 3.6 Å of the guest, by their x, y and z from it in Å. band is at the one k-point, and gives each image's distance of the guest from its start in Å, and its energy in eV. Of the other bands, an unfinished one was usually stopped as too high, so its top is no saddle, and one to no well ends under 0.05 eV below its top. band's_warnings are the program's own codes. estimated_change_at_a_relaxed_volume_eV comes from the pressures and the bulk modulus, and isn't included in any value.", "lab_check": "This missed its check. In 14 cases in glasses of metals alone, changes between guests in the main method's mean activation over the host's own atom were set against those in measured activation energies of diffusion (Hahn et al., 1987; Dörner and Mehrer, 1991; Sharma et al., 1994; Faupel et al., 2003). They were off by a mean of 0.28 eV, or 99% of their measured size, and 3 of the 6 over 0.3 eV had the right sign. No barrier, binding, substitution energy or vacancy's energy was checked by itself.", "known_errors": "Sites differ, and one guest's barriers in one host scatter by a median 60% of their mean. A missed path leaves a barrier too high. Twice as many bowed paths from another seed moved 48 barriers by a mean of 0.000 eV (0.0% of their mean size). Going from the one k-point to the mesh moved 1309 barriers of voids and vacancies by a mean of 0.05 eV (5% of their mean size), and a 3×3×3 mesh then moved 16 voids' barriers by a mean of 0.02 eV (1% of their mean size). VASP's r²SCAN, on the same structures, differed from 23 barriers by a mean of 0.005 eV (0.5% of their mean size). The test of a top's order left 13 voids' barriers unchanged, 12 of them in metallic glasses. Three more, in trial cells of nitrides, gave no comparison, as the repeat found a lower start. No larger cell was tried.", "the_host": {"cells": "3 periodic cells with no surface, chosen from four or five for a low energy and no strong Bragg peak, though so small a cell can be partly ordered or demixed. Learned potentials quenched them from the melt (NEP89, under 1 GPa, at about 1, 2 and 6 K/ps). The learned PET-MAD-S 1.6 annealed each briefly and kept whichever of 580 or more local disturbances, swaps of unlike atoms among them, lowered it, and r²SCAN relaxed it to about zero stress. Such a glass can still settle further, and a deposited film can be more porous, less pure or crystalline.", "atoms_in_a_cell": {"Nb": 40, "Ni": 60}, "in_r²SCAN_without_spin": {"density_g_cm3": 8.9, "one_cell's_rough_bulk_modulus_GPa": 210, "states_at_the_Fermi_level_per_eV_and_atom": 0.9, "mean_Bader_charges_e": {"Nb": 0.94, "Ni": -0.62}}}, "over_the_hops": {"on_Nb_sites": {"substitution_energy_eV": {"count": 2, "mean": {"r²SCAN": -0.28, "PBEsol": -0.29, "RPBE": -0.21}, "r²SCAN's_range": [-0.31, -0.24], "r²SCAN's_standard_error": 0.03, "methods'_agreement_beyond_0.05_eV": {"on_each_member's_sign": {"agree": 2, "disagree": 0}, "on_each_pair's_order": {"agree": 1, "disagree": 0}}}, "binding_to_the_vacancy_eV": {"count": 1, "mean": {"r²SCAN": -0.18, "PBEsol": -0.15, "RPBE": -0.11}, "methods'_agreement_beyond_0.05_eV": {"on_each_member's_sign": {"agree": 1, "disagree": 0}}}, "barrier_eV": {"count": 1, "mean": {"r²SCAN": 0.25, "PBEsol": 0.3, "RPBE": 0.27}, "methods'_agreement_beyond_0.05_eV": {"on_each_member's_sign": {"agree": 1, "disagree": 0}}}, "activation_over_the_host's_own_atom_eV": {"count": 1, "mean": {"r²SCAN": -0.34, "PBEsol": -0.38, "RPBE": -0.4}, "methods'_agreement_beyond_0.05_eV": {"on_each_member's_sign": {"agree": 1, "disagree": 0}}}}, "on_Ni_sites": {"substitution_energy_eV": {"count": 2, "mean": {"r²SCAN": -0.19, "PBEsol": -0.11, "RPBE": -0.04}, "r²SCAN's_range": [-0.25, -0.13], "r²SCAN's_standard_error": 0.06, "methods'_agreement_beyond_0.05_eV": {"on_each_member's_sign": {"agree": 1, "disagree": 0, "too_close_to_tell": 1}, "on_each_pair's_order": {"agree": 1, "disagree": 0}}}, "binding_to_the_vacancy_eV": {"count": 2, "mean": {"r²SCAN": 0.14, "PBEsol": 0.15, "RPBE": 0.14}, "r²SCAN's_range": [0.13, 0.15], "r²SCAN's_standard_error": 0.01, "methods'_agreement_beyond_0.05_eV": {"on_each_member's_sign": {"agree": 2, "disagree": 0}, "on_each_pair's_order": {"agree": 0, "disagree": 0, "too_close_to_tell": 1}}}, "barrier_eV": {"count": 2, "mean": {"r²SCAN": 0.13, "PBEsol": 0.1, "RPBE": 0.06}, "r²SCAN's_range": [0.1, 0.16], "r²SCAN's_standard_error": 0.03, "methods'_agreement_beyond_0.05_eV": {"on_each_member's_sign": {"agree": 2, "disagree": 0}, "on_each_pair's_order": {"agree": 0, "disagree": 0, "too_close_to_tell": 1}}}, "activation_over_the_host's_own_atom_eV": {"count": 2, "mean": {"r²SCAN": -0.34, "PBEsol": -0.35, "RPBE": -0.31}, "r²SCAN's_range": [-0.39, -0.29], "r²SCAN's_standard_error": 0.05, "methods'_agreement_beyond_0.05_eV": {"on_each_member's_sign": {"agree": 2, "disagree": 0}, "on_each_pair's_order": {"agree": 1, "disagree": 0}}}}}, "hops": [{"hop": 1, "cell": 1, "between_sites_of": "Nb", "no_barrier": "Beside this guest, a host atom (Nb) moved into the vacancy, so the guest doesn't make this hop.", "no_binding": "The vacancy didn't stay open beside this guest.", "substitution_energy_eV": {"r²SCAN": -0.31, "PBEsol": -0.34, "RPBE": -0.24}, "barrier_of_the_host's_own_atom_eV": {"r²SCAN": 0.83, "PBEsol": 0.89, "RPBE": 0.91}, "vacancy's_formation_energy_with_no_guest_eV": {"r²SCAN": 2.83, "PBEsol": 2.92, "RPBE": 2.54}, "in_r²SCAN": {"with_no_vacancy": {"distance_from_the_site_Å": 0.1, "neighbours": {"Nb": {"count": 7, "shortest_Å": 2.82, "mean_Å": 2.91}, "Ni": {"count": 5, "shortest_Å": 2.7, "mean_Å": 2.81}}, "charge_e": -0.26, "volume_Å³": 16.2, "moment_μB": 0.0}, "at_the_start": {"neighbours": {"Nb": {"count": 8, "shortest_Å": 2.79, "mean_Å": 3.0}, "Ni": {"count": 4, "shortest_Å": 2.64, "mean_Å": 2.77}}, "charge_e": -0.21, "volume_Å³": 16.4, "moment_μB": 0.0, "atoms_near": "Ni 1.98 -0.64 1.62; Ni 2.12 1.73 -0.52; Nb 0.07 1.00 -2.60; Ni 1.39 -2.45 -0.07; Nb -0.34 -2.09 1.89; Ni 0.40 -1.78 -2.19; Ni -2.17 1.58 -1.16; Nb -2.89 -0.49 0.24; Ni -1.78 -0.65 -2.25; Nb 1.33 1.92 1.87; Nb 2.71 -0.54 -1.24; Nb -1.88 1.91 1.53; Nb -1.28 -2.77 -0.67; Ni 0.18 0.22 3.18; Nb -0.27 3.19 -0.23; Ni -2.08 -0.37 2.90"}}}, {"hop": 2, "cell": 1, "between_sites_of": "Nb", "barrier_eV": {"r²SCAN": 0.25, "PBEsol": 0.3, "RPBE": 0.27}, "end_over_start_eV": {"r²SCAN": -0.19, "PBEsol": -0.16, "RPBE": -0.13}, "substitution_energy_eV": {"r²SCAN": -0.24, "PBEsol": -0.24, "RPBE": -0.18}, "binding_to_the_vacancy_eV": {"r²SCAN": -0.18, "PBEsol": -0.15, "RPBE": -0.11}, "activation_over_the_host's_own_atom_eV": {"r²SCAN": -0.34, "PBEsol": -0.38, "RPBE": -0.4}, "barrier_of_the_host's_own_atom_eV": {"r²SCAN": 0.77, "PBEsol": 0.83, "RPBE": 0.78}, "vacancy's_formation_energy_with_no_guest_eV": {"r²SCAN": 2.2, "PBEsol": 2.27, "RPBE": 2.02}, "log10_of_the_hop's_rate_per_s": {"100 °C": {"r²SCAN": 9.5, "PBEsol": 8.8, "RPBE": 9.2, "spread": 0.7}, "400 °C": {"r²SCAN": 11.3, "PBEsol": 10.9, "RPBE": 11.1, "spread": 0.4}}, "in_r²SCAN": {"with_no_vacancy": {"distance_from_the_site_Å": 0.2, "neighbours": {"Nb": {"count": 5, "shortest_Å": 2.74, "mean_Å": 3.0}, "Ni": {"count": 8, "shortest_Å": 2.39, "mean_Å": 2.62}}, "charge_e": 0.1, "volume_Å³": 13.9, "moment_μB": 0.0}, "at_the_start": {"neighbours": {"Nb": {"count": 3, "shortest_Å": 2.76, "mean_Å": 2.87}, "Ni": {"count": 7, "shortest_Å": 2.41, "mean_Å": 2.58}}, "charge_e": 0.14, "volume_Å³": 14.0, "moment_μB": 0.0, "atoms_near": "Ni 0.07 -1.88 -1.50; Ni 1.48 0.34 -1.92; Ni 1.37 -0.27 2.09; Ni -1.00 -0.39 2.34; Ni 2.01 -1.68 -0.22; Ni -1.53 -2.12 0.72; Nb -2.74 0.14 0.31; Ni 0.85 2.64 -0.13; Nb 2.82 0.69 0.26; Nb -0.58 2.13 1.93; Ni -1.57 2.48 -0.33; Ni -0.60 -0.04 -3.05; Ni -2.27 -1.38 -1.66; Ni -2.44 1.18 -2.20; Nb 0.09 2.48 -2.55"}, "at_the_top": {"neighbours": {"Nb": {"count": 3, "shortest_Å": 2.97, "mean_Å": 3.07}, "Ni": {"count": 5, "shortest_Å": 2.3, "mean_Å": 2.38}}, "charge_e": 0.26, "volume_Å³": 15.0, "moment_μB": 0.0, "atoms_near": "Ni -1.24 0.36 1.90; Ni 1.85 -0.91 -1.06; Ni -0.26 -0.96 -2.14; Ni 1.19 1.01 1.85; Ni -2.08 -1.37 0.36; Ni 1.07 1.21 -2.45; Nb 2.48 1.58 -0.37; Nb -2.86 1.00 -0.31; Nb -0.74 2.86 1.23; Ni 3.09 -0.59 0.99; Ni 0.52 -3.21 -0.90; Ni -2.58 -0.49 -2.30"}, "moving_most_across_the_top": "the guest", "at_the_end": {"neighbours": {"Nb": {"count": 4, "shortest_Å": 2.93, "mean_Å": 3.09}, "Ni": {"count": 7, "shortest_Å": 2.35, "mean_Å": 2.46}}, "charge_e": 0.2, "volume_Å³": 13.6, "moment_μB": 0.0}, "jump_Å": 2.47, "neighbours_left_behind": 5, "other_atoms_that_moved_over_1_Å": [], "band": [[0.0, 0.0], [0.2, 0.04], [0.6, 0.14], [1.1, 0.2], [1.7, 0.09], [2.3, -0.15], [2.5, -0.24]], "moved_with_spin": false, "rise_in_the_cell's_pressure_from_start_to_top_GPa": 0.57, "estimated_change_at_a_relaxed_volume_eV": {"barrier": 0.04}}}, {"hop": 3, "cell": 2, "between_sites_of": "Ni", "barrier_eV": {"r²SCAN": 0.1, "PBEsol": 0.08, "RPBE": 0.06}, "end_over_start_eV": {"r²SCAN": -0.78, "PBEsol": -0.81, "RPBE": -0.74}, "substitution_energy_eV": {"r²SCAN": -0.25, "PBEsol": -0.17, "RPBE": -0.1}, "binding_to_the_vacancy_eV": {"r²SCAN": 0.13, "PBEsol": 0.13, "RPBE": 0.11}, "activation_over_the_host's_own_atom_eV": {"r²SCAN": -0.39, "PBEsol": -0.4, "RPBE": -0.35}, "barrier_of_the_host's_own_atom_eV": {"r²SCAN": 0.36, "PBEsol": 0.36, "RPBE": 0.3}, "vacancy's_formation_energy_with_no_guest_eV": {"r²SCAN": 2.02, "PBEsol": 2.16, "RPBE": 1.91}, "log10_of_the_hop's_rate_per_s": {"100 °C": {"r²SCAN": 11.5, "PBEsol": 11.8, "RPBE": 12.1, "spread": 0.6}, "400 °C": {"r²SCAN": 12.4, "PBEsol": 12.5, "RPBE": 12.7, "spread": 0.3}}, "in_r²SCAN": {"with_no_vacancy": {"distance_from_the_site_Å": 0.1, "neighbours": {"Nb": {"count": 5, "shortest_Å": 2.65, "mean_Å": 2.77}, "Ni": {"count": 5, "shortest_Å": 2.35, "mean_Å": 2.45}}, "charge_e": -0.31, "volume_Å³": 14.3, "moment_μB": 0.0}, "at_the_start": {"neighbours": {"Nb": {"count": 5, "shortest_Å": 2.69, "mean_Å": 2.78}, "Ni": {"count": 4, "shortest_Å": 2.29, "mean_Å": 2.44}}, "charge_e": -0.34, "volume_Å³": 15.9, "moment_μB": 0.0, "atoms_near": "Ni 1.73 0.59 1.37; Ni -1.37 1.22 -1.63; Ni 2.28 0.35 -0.95; Ni 0.75 2.16 -1.08; Nb 0.46 -0.97 -2.46; Nb -2.45 0.76 0.88; Nb -1.43 -2.32 -0.10; Nb -0.44 -1.35 2.49; Nb 0.16 2.67 1.20; Ni -0.42 1.14 2.91; Nb -2.40 -0.76 -2.47"}, "at_the_top": {"neighbours": {"Nb": {"count": 4, "shortest_Å": 2.64, "mean_Å": 2.75}, "Ni": {"count": 4, "shortest_Å": 2.24, "mean_Å": 2.53}}, "charge_e": -0.23, "volume_Å³": 15.9, "moment_μB": 0.0, "atoms_near": "Ni 1.34 1.19 1.35; Ni 2.03 0.86 -0.99; Ni -1.44 1.45 -1.55; Nb 0.09 -0.50 -2.59; Nb -1.88 -1.86 -0.17; Nb -0.82 -0.92 2.50; Ni 0.49 2.65 -1.01; Nb -2.57 1.16 0.76; Ni 2.96 -0.78 1.04; Ni 0.39 -2.96 -1.49; Ni -0.79 1.61 2.87; Nb -0.19 3.20 1.20; Nb 2.74 -1.46 -1.71"}, "moving_most_across_the_top": "the guest", "at_the_end": {"neighbours": {"Nb": {"count": 5, "shortest_Å": 2.71, "mean_Å": 2.81}, "Ni": {"count": 6, "shortest_Å": 2.42, "mean_Å": 2.55}}, "charge_e": -0.24, "volume_Å³": 14.7, "moment_μB": 0.0}, "jump_Å": 2.02, "neighbours_left_behind": 4, "other_atoms_that_moved_over_1_Å": [], "band": [[0.0, 0.0], [0.2, 0.05], [0.6, 0.13], [1.0, 0.0], [1.5, -0.4], [1.9, -0.69], [2.0, -0.73]], "moved_with_spin": false, "rise_in_the_cell's_pressure_from_start_to_top_GPa": -0.06, "estimated_change_at_a_relaxed_volume_eV": {"barrier": 0.0}}}, {"hop": 4, "cell": 3, "between_sites_of": "Ni", "barrier_eV": {"r²SCAN": 0.16, "PBEsol": 0.11, "RPBE": 0.07}, "end_over_start_eV": {"r²SCAN": -0.79, "PBEsol": -0.81, "RPBE": -0.67}, "substitution_energy_eV": {"r²SCAN": -0.13, "PBEsol": -0.05, "RPBE": 0.02}, "binding_to_the_vacancy_eV": {"r²SCAN": 0.15, "PBEsol": 0.17, "RPBE": 0.18}, "activation_over_the_host's_own_atom_eV": {"r²SCAN": -0.29, "PBEsol": -0.3, "RPBE": -0.28}, "barrier_of_the_host's_own_atom_eV": {"r²SCAN": 0.3, "PBEsol": 0.25, "RPBE": 0.17}, "vacancy's_formation_energy_with_no_guest_eV": {"r²SCAN": 1.45, "PBEsol": 1.59, "RPBE": 1.39}, "log10_of_the_hop's_rate_per_s": {"100 °C": {"r²SCAN": 10.8, "PBEsol": 11.4, "RPBE": 11.9, "spread": 1.1}, "400 °C": {"r²SCAN": 12.0, "PBEsol": 12.3, "RPBE": 12.6, "spread": 0.6}}, "in_r²SCAN": {"with_no_vacancy": {"distance_from_the_site_Å": 0.1, "neighbours": {"Nb": {"count": 7, "shortest_Å": 2.59, "mean_Å": 2.8}, "Ni": {"count": 4, "shortest_Å": 2.31, "mean_Å": 2.51}}, "charge_e": -0.43, "volume_Å³": 14.7, "moment_μB": 0.0}, "at_the_start": {"neighbours": {"Nb": {"count": 7, "shortest_Å": 2.6, "mean_Å": 2.8}, "Ni": {"count": 3, "shortest_Å": 2.31, "mean_Å": 2.5}}, "charge_e": -0.49, "volume_Å³": 16.0, "moment_μB": 0.0, "atoms_near": "Ni -0.69 -0.74 2.08; Ni 2.16 -0.66 -1.19; Nb 0.02 -2.05 -1.61; Ni -2.17 0.25 -1.46; Nb -0.19 1.83 -1.89; Nb 0.09 1.82 2.01; Nb 1.88 -0.79 1.83; Nb 2.25 1.65 -0.23; Nb -2.42 -1.46 0.32; Nb -0.15 -3.12 1.06"}, "at_the_top": {"neighbours": {"Nb": {"count": 6, "shortest_Å": 2.58, "mean_Å": 2.81}, "Ni": {"count": 2, "shortest_Å": 2.28, "mean_Å": 2.31}}, "charge_e": -0.34, "volume_Å³": 16.0, "moment_μB": 0.0, "atoms_near": "Ni -0.09 -1.27 1.90; Ni -1.65 -0.26 -1.64; Nb 0.45 1.37 -2.14; Nb 0.86 1.40 2.01; Nb -1.92 -2.01 0.21; Nb 0.60 -2.31 -1.50; Ni -1.68 2.27 -0.98; Nb 2.34 -1.19 1.49; Nb 2.78 1.18 -0.43; Ni 2.82 -1.11 -1.35; Nb -2.09 0.25 2.62; Ni 1.20 3.20 0.07; Ni -3.43 0.04 0.24; Ni -1.33 2.70 1.97"}, "moving_most_across_the_top": "the guest", "at_the_end": {"neighbours": {"Nb": {"count": 3, "shortest_Å": 2.65, "mean_Å": 2.67}, "Ni": {"count": 6, "shortest_Å": 2.27, "mean_Å": 2.4}}, "charge_e": -0.11, "volume_Å³": 13.3, "moment_μB": 0.0}, "jump_Å": 2.6, "neighbours_left_behind": 6, "other_atoms_that_moved_over_1_Å": [], "band": [[0.0, 0.0], [0.8, 0.19], [1.3, 0.03], [1.9, -0.41], [2.2, -0.6], [2.4, -0.69], [2.6, -0.74]], "moved_with_spin": false, "rise_in_the_cell's_pressure_from_start_to_top_GPa": -0.03, "estimated_change_at_a_relaxed_volume_eV": {"barrier": 0.0}}}], "run_times": ["r²SCAN relaxations and elastic bands in our DFT code, for a hop into a vacancy, 4 runs (99 atoms): 28 to 43 s each on one H200.", "searches for lower electronic states, and single points in r²SCAN, PBEsol and RPBE, in our DFT code, 7 runs (99 to 100 atoms): 40 to 126 s each on one H200.", "a search for paths on the learned potential PET-MAD-S 1.6, 4 runs (99 atoms): 421 to 582 s each on 4 vCPUs (AMD EPYC, Intel Xeon).", "r²SCAN relaxations and elastic bands in our DFT code, for a hop into a vacancy, 4 runs (99 atoms): 23 to 41 s each on one H100.", "searches for lower electronic states, and single points in r²SCAN, PBEsol and RPBE, in our DFT code, 8 runs (99 to 100 atoms): 41 to 126 s each on one H100.", "r²SCAN relaxations in our DFT code, of a guest on the host's site, 4 runs (100 atoms): 172 to 205 s each on 8 vCPUs (AMD EPYC 9755).", "r²SCAN relaxation of an element's crystal in our DFT code, 3 runs (1 to 4 atoms): 7 to 23 s each on 8 vCPUs (AMD EPYC).", "PBEsol relaxation of an element's crystal in our DFT code, 3 runs (1 to 4 atoms): 7 to 18 s each on 8 vCPUs (AMD EPYC).", "RPBE relaxation of an element's crystal in our DFT code, 3 runs (1 to 4 atoms): 6 to 18 s each on 8 vCPUs (AMD EPYC)."]}